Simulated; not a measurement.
{"about": "The threshold displacement energy is the least kinetic energy that one atom of a crystal has to be given for a defect to be left behind. It decides which ions and electrons damage the crystal in plasma etching, ion implantation and electron microscopy, and it depends strongly on the direction of the kick.", "case": "Si, bonded to 4 C, in SiC (4H structure), kicked in one direction (random direction 6, along [0.83 −1 0.17 −0.06], 51° from pointing at a bonded neighbour)", "series": ["Displacing Si, bonded to 4 C, in SiC (4H structure), as the kick's direction (indexed in hexagonal axes) changes", "Displacing an atom A, bonded to 4 X, in crystals AX of the 4H structure, with the kick's direction fixed (random direction 6, along [0.83 −1 0.17 −0.06], 51° from pointing at a bonded neighbour), as the crystal changes"], "method": "Born–Oppenheimer molecular dynamics in r²SCAN, in VASP (plane waves to 400 eV, the PAW files Si_GW, C_GW_new, the Γ point alone, no spin, and Gaussian smearing of 0.1 eV), in a cell of 192 atoms at the lattice constants of r²SCAN. One atom of the relaxed crystal is given the kick, and our own velocity Verlet integrator moves the atoms on VASP's forces. Friction on the half of the atoms that lie farthest from the kick stands in for the rest of the crystal. A trajectory ends once every atom is back on a site of its own element, though not necessarily its first one, or once the damage has stopped changing. What is left is then relaxed, and counts as damage if an atom is still out of place and the cell lies over 0.5 eV above the perfect one. The kick is raised in strides of 20%, or more while no atom gets far, and the first stride that leaves damage is halved. Where an atom first went over 1.8 bonds and came back, at under two thirds of the threshold, the kicks 9.5% on either side are tried too. Of this element's two sites, the struck one is that with an atom of the other element 3.15 Å away along c.", "limits": "The nuclei are classical and start at rest, with no thermal or zero-point motion, which would blur the threshold. The electrons stay in their lowest state without spin, so excited states and doping play no part. The cell as a whole is neutral, though a vacancy and an interstitial in it can take opposite charges. Damage counts as lasting if it's still there at the end, however small the barrier to its healing, so much of it may not survive at room temperature. A stronger kick doesn't always leave more damage, and a narrow window of damage can be missed between the kicks that were tried, or below them.", "tests_of_the_method": "The cell's size, the friction and the rules for ending a trajectory were tested without DFT, on 180 thresholds in eight classical models of Si, diamond, SiC, GaN, CdTe, quartz and MgO, against longer runs in cells of about 4,000 atoms with no friction, and with the damage relaxed in both. Of the thresholds for any damage, 60% were the same and 86% within 20%, but 8% differed by over a factor of 1.5, and those for a vacancy and an interstitial did about as well. In the same models a search in steps of 9.5% found a lower window of damage in a tenth of the cases, a median 30% lower. The PAW files' errors at short range are from two free atoms' energy in r²SCAN, in VASP at 400 eV, less that with all electrons, in PySCF. Of 24 relaxed vacancy–interstitial pairs that were drawn at random (in Al2O3, AlN, GaAs, Ge, MgO, Si3N4, SiC, SiGe, SiO2), and run for 0.5 ps at about 250 K, 24 lasted. ", "lab_check": "In tetrahedral semiconductors this method passed its check against measurements. It sets r²SCAN's least threshold for a vacancy and an interstitial, over 10 to 16 directions, against one study's least threshold for each atom, as measured by irradiation with electrons: Si in Si, 10.4 against 12.9 eV (−19%, Loferski and Rappaport, Phys. Rev. 111, 432 (1958)); Ge in Ge, 9.52 against 14.5 eV (−34%, Loferski and Rappaport, Phys. Rev. 111, 432 (1958)); C in diamond, 31.1 against 35 eV (−11%, Phys. Rev. B 14, 3690 (1976)); C in SiC (3C), 18 against 21 eV (−14%, Limoge, C. R. Physique 9, 370 (2008)); As in GaAs, 10.4 against 10 eV (+4%, Barry et al., IEEE Trans. Nucl. Sci. 37, 1726 (1990)); P in InP, 10.4 against 8 eV (+30%, Massarani and Bourgoin, Phys. Rev. B 34, 2470 (1986)); Ga in GaN, 23.7 against 19 eV (+25%, IEEE Trans. Nucl. Sci. (2002)). The median error is 19%, against a pass mark of 25%. Of the 13 pairs whose measured values differ by a factor of 1.5 or more, 11 are in the right order, against a mark of 80%, and the error in their log ratios is 32% of those ratios' size, against a mark of 50%. Our rule for an empty site was changed after InP's first results had been seen. That is 7 of the 14 atoms that were planned, and the rest were left out for their cost and their little use in chips. Indium in InP wasn't among them, as its two measurements disagree (3 to 4 eV, and 6.7), but our 10.4 eV is at least 55% over both, and with 6.7 the pairs' order would just miss its mark. Our damage may be among any element and has to last only a picosecond or less, whereas a measurement is put down to one element, and sees only defects that last far longer.", "crystal_in_r²SCAN": {"name": "SiC (4H structure)", "axes_in_which_directions_are_indexed_Å": {"a": [3.077, 0.0, 0.0], "b": [-1.539, 2.665, 0.0], "c": [0.0, 0.0, 10.075]}, "volume_per_atom_Å³": 10.33, "masses_Da": {"Si": 28.08, "C": 12.01}, "shortest_distance_between_the_supercell's_images_Å": 13.7, "the_struck_atom's_bonds_Å": {"C": [1.88, 1.88, 1.88, 1.89]}, "the_struck_atom's_Bader_charge": 2.74, "mean_Bader_charges": {"Si": 2.74, "C": -2.74}}, "direction": {"name": "random direction 6, along [0.83 −1 0.17 −0.06], 51° from pointing at a bonded neighbour", "unit_vector": [0.768, -0.629, -0.121], "atoms_near_its_line": [{"element": "C", "ahead_Å": 0.7, "aside_Å": 1.75}, {"element": "C", "ahead_Å": 1.19, "aside_Å": 1.46}, {"element": "Si", "ahead_Å": 2.86, "aside_Å": 1.14}, {"element": "C", "ahead_Å": 3.56, "aside_Å": 0.61}]}, "threshold_displacement_energy_in_r²SCAN": {"for_any_lasting_damage": {"eV": 49.1, "between_eV": [46.9, 51.4]}, "for_a_vacancy_and_an_interstitial": {"eV": 49.1, "between_eV": [46.9, 51.4]}, "about": "Each is the middle of the two kicks that it lies between. The second needs an empty site: one that is left over when as many sites as possible are each given an atom of their own, within 0.8 of their shortest bond, or 0.65 for an atom of another element that has a nearer site. The second is usually sought up to three times the first, or 153 eV. The first also counts switched bonds and swapped atoms, if they cost over 0.5 eV. Either counts damage among any of the crystal's elements, and not only the struck one."}, "kicks_tried_in_r²SCAN": [{"kick_eV": 11.9, "outcome": "no damage: the crystal healed", "farthest_move_of_the_struck_atom_Å": 1.51, "most_kinetic_energy_of_another_atom_eV": 2.4, "fs": 111, "steps": 46, "drift_in_energy_as_percent_of_the_kick": 0.3}, {"kick_eV": 14.3, "outcome": "no damage: the crystal healed", "farthest_move_of_the_struck_atom_Å": 1.69, "most_kinetic_energy_of_another_atom_eV": 2.9, "fs": 116, "steps": 50, "drift_in_energy_as_percent_of_the_kick": 0.2}, {"kick_eV": 17.2, "outcome": "no damage: the crystal healed", "farthest_move_of_the_struck_atom_Å": 1.86, "most_kinetic_energy_of_another_atom_eV": 3.5, "fs": 135, "steps": 60, "drift_in_energy_as_percent_of_the_kick": 0.0}, {"kick_eV": 20.6, "outcome": "no damage: the crystal healed", "farthest_move_of_the_struck_atom_Å": 2.01, "most_kinetic_energy_of_another_atom_eV": 4.3, "fs": 143, "steps": 74, "drift_in_energy_as_percent_of_the_kick": -0.2}, {"kick_eV": 24.8, "outcome": "no damage: the crystal healed", "farthest_move_of_the_struck_atom_Å": 2.15, "most_kinetic_energy_of_another_atom_eV": 4.6, "fs": 147, "steps": 80, "drift_in_energy_as_percent_of_the_kick": -0.2}, {"kick_eV": 29.7, "outcome": "no damage: the crystal healed", "farthest_move_of_the_struck_atom_Å": 2.29, "most_kinetic_energy_of_another_atom_eV": 4.6, "fs": 126, "steps": 75, "drift_in_energy_as_percent_of_the_kick": 0.0}, {"kick_eV": 35.7, "outcome": "no damage: the crystal healed", "farthest_move_of_the_struck_atom_Å": 2.47, "most_kinetic_energy_of_another_atom_eV": 5.2, "fs": 121, "steps": 79, "drift_in_energy_as_percent_of_the_kick": 0.0}, {"kick_eV": 42.8, "outcome": "no damage: the crystal healed", "farthest_move_of_the_struck_atom_Å": 2.8, "most_kinetic_energy_of_another_atom_eV": 8.4, "fs": 185, "steps": 103, "drift_in_energy_as_percent_of_the_kick": -0.2}, {"kick_eV": 46.9, "outcome": "no damage: the crystal healed", "farthest_move_of_the_struck_atom_Å": 3.11, "most_kinetic_energy_of_another_atom_eV": 10.4, "fs": 198, "steps": 113, "drift_in_energy_as_percent_of_the_kick": -0.2}, {"kick_eV": 51.4, "outcome": "damage (empty sites: 1 C; atoms between sites or sharing one: 2 C)", "farthest_move_of_the_struck_atom_Å": 4.52, "most_kinetic_energy_of_another_atom_eV": 12.9, "stored_energy_eV": 10.58, "fs": 448, "steps": 204, "drift_in_energy_as_percent_of_the_kick": -0.2}], "course_of_the_weakest_damaging_kick_in_r²SCAN": {"kick_eV": 51.4, "columns": ["fs", "the struck atom's distance from its site, Å", "its kinetic energy, eV", "the cell's potential energy, eV"], "rows": [[3.6, 0.67, 46.87, 4.44], [4.82, 0.88, 44.46, 6.63], [7.34, 1.31, 39.89, 10.28], [11.4, 1.93, 28.51, 19.33], [16.18, 2.46, 8.89, 27.64], [24.53, 2.79, 1.32, 26.05], [36.64, 3.11, 0.88, 37.0], [55.07, 3.48, 0.67, 38.96], [82.13, 3.71, 0.08, 35.1], [123.72, 4.07, 1.63, 33.57], [185.9, 3.84, 0.66, 29.98], [276.83, 3.02, 0.28, 25.45], [415.77, 3.11, 0.04, 19.11]], "highest_potential_energy": {"eV": 40.75, "as_percent_of_the_kick": 79, "fs": 61.8, "the_struck_atom's_distance_from_its_site_Å": 3.58}, "most_kinetic_energy_of_another_atom": {"element": "C", "eV": 12.92, "fs": 19.8}, "closest_approaches_Å": {"C–C": 1.11, "C–Si": 1.28, "Si–Si": 1.62}, "error_of_the_PAW_files_for_two_free_atoms_that_close_as_percent_of_the_kick": {"C–C": 0.1, "C–Si": 0.0, "Si–Si": 0.0}}, "what_it_leaves_in_r²SCAN": {"kick_eV": 51.4, "the_struck_atom_ends": "on another site of its own element, 3.2 Å from its start", "empty_sites": [{"element": "C", "from_the_struck_atom's_site_Å": 3.61}], "atoms_out_of_place": 2, "those_atoms": [{"atom": "another C (number 15)", "moved_Å": 2.54, "nearest_site": "C", "from_that_site_Å": 0.67, "from_the_nearest_empty_site_or_its_periodic_image_Å": 2.54, "shares_that_site_with_number": 37, "neighbours_Å": [["C", 1.36], ["Si", 1.88], ["Si", 1.91], ["Si", 1.93]]}, {"atom": "another C (number 37)", "moved_Å": 0.81, "nearest_site": "C", "from_that_site_Å": 0.81, "from_the_nearest_empty_site_or_its_periodic_image_Å": 3.34, "shares_that_site_with_number": 15, "neighbours_Å": [["C", 1.36], ["Si", 1.75], ["Si", 1.88]]}], "atoms_that_took_a_like_atom's_site": 2, "stored_energy_eV": 10.58, "stored_as_percent_of_the_kick": 21}, "energies_by_method": {"about": "Single points in VASP, without spin, on the r²SCAN structures from the kick of 51.4 eV, each less the perfect cell's energy in the same method. They show how far the methods agree on the energies behind the threshold, and aren't thresholds themselves.", "potential_energy_of_its_highest_frame": {"r²SCAN": {"eV": 40.76}, "PBEsol": {"eV": 37.81, "percent_over_r²SCAN": -7.2}, "RPBE": {"eV": 38.69, "percent_over_r²SCAN": -5.1}, "HSE06": {"eV": 41.15, "percent_over_r²SCAN": 1.0}, "with_other_settings": {"r²SCAN on four k-points": {"eV": 40.73, "percent_over_r²SCAN": -0.1}}, "the_methods_agree_on_its_sign": true}, "energy_stored_in_the_relaxed_damage": {"r²SCAN": {"eV": 10.58}, "PBEsol": {"eV": 9.62, "percent_over_r²SCAN": -9.0}, "RPBE": {"eV": 9.87, "percent_over_r²SCAN": -6.7}, "HSE06": {"eV": 10.58, "percent_over_r²SCAN": 0.0}, "with_other_settings": {"r²SCAN on four k-points": {"eV": 10.62, "percent_over_r²SCAN": 0.4}}, "the_methods_agree_on_its_sign": true}, "spin": "In r²SCAN, a start from parallel moments on the atoms around the damage finds no lower state with spin."}, "projectiles_from_r²SCAN's_threshold_for_any_damage": {"about": "The least energy with which each could hand a free atom of this element 49.1 eV, in one head-on collision. These aren't a real ion's thresholds: it loses energy on its way in and pushes on several atoms at once, but in a compound can hand on more by way of another element's atom.", "ions_eV": {"H": 367.0, "He": 112.0, "B": 61.2, "F": 51.0, "Ar": 50.6, "As": 61.9, "Xe": 84.6}, "electron_keV": 439.0}, "structures": {"about": "Lengths are in Å, positions are Cartesian, and atoms are counted from 0.", "primitive_cell": {"symbols": ["Si", "Si", "Si", "Si", "C", "C", "C", "C"], "cell": [[3.0771, 0.0, 0.0], [-1.5386, 2.6649, 0.0], [0.0, 0.0, 10.075]], "positions": [[1.5386, 2.6649, 10.0748], [0.0, 0.0, 5.0373], [0.0, 1.7766, 2.519], [1.5386, 0.8883, 7.5565], [0.0, 0.0, 1.8881], [0.0, 0.0, 6.9256], [0.0, 1.7766, 4.4136], [1.5386, 0.8883, 9.4511]]}, "struck_atom_of_the_primitive_cell": 0, "supercell_in_primitive_vectors": [[-3, 0, 1], [3, 0, 1], [5, 4, 0]], "struck_atom_of_the_supercell": {"number": 0, "starts_at": [-4.616, 2.665, 20.15]}, "supercell_after_the_kick_of_51.4_eV": {"symbols": ["Si", "Si", "Si", "Si", "C", "C", "C", "C", "Si", "Si", "Si", "Si", "C", "C", "C", "C", "Si", "Si", "Si", "Si", "C", "C", "C", "C", "Si", "Si", "Si", "Si", "C", "C", "C", "C", "Si", "Si", "Si", "Si", "C", "C", "C", "C", "Si", "Si", "Si", "Si", "C", "C", "C", "C", "Si", "Si", "Si", "Si", "C", "C", "C", "C", "Si", "Si", "Si", "Si", "C", "C", "C", "C", "Si", "Si", "Si", "Si", "C", "C", "C", "C", "Si", "Si", "Si", "Si", "C", "C", "C", "C", "Si", "Si", "Si", "Si", "C", "C", "C", "C", "Si", "Si", "Si", "Si", "C", "C", "C", "C", "Si", "Si", "Si", "Si", "C", "C", "C", "C", "Si", "Si", "Si", "Si", "C", "C", "C", "C", "Si", "Si", "Si", "Si", "C", "C", "C", "C", "Si", "Si", "Si", "Si", "C", "C", "C", "C", "Si", "Si", "Si", "Si", "C", "C", "C", "C", "Si", "Si", "Si", "Si", "C", "C", "C", "C", "Si", "Si", "Si", "Si", "C", "C", "C", "C", "Si", "Si", "Si", "Si", "C", "C", "C", "C", "Si", "Si", "Si", "Si", "C", "C", "C", "C", "Si", "Si", "Si", "Si", "C", "C", "C", "C", "Si", "Si", "Si", "Si", "C", "C", "C", "C", "Si", "Si", "Si", "Si", "C", "C", "C", "C"], "cell": [[-9.2314, 0.0, 10.075], [9.2314, 0.0, 10.075], [9.2314, 10.6595, 0.0]], "positions": [[-2.84, -0.03, 20.2], [-6.14, 0.0, 15.13], [-6.16, 1.78, 12.61], [-4.61, 0.9, 17.66], [-6.15, -0.01, 12.0], [-6.15, 0.01, 17.01], [-6.15, 1.78, 14.5], [-4.49, 0.88, 19.54], [-1.61, 2.63, 20.02], [-3.06, 0.01, 15.13], [-3.08, 1.78, 12.59], [-1.64, 1.08, 17.66], [-3.09, 0.01, 11.94], [-3.1, 0.01, 17.04], [-3.07, 1.78, 14.48], [-0.06, -0.03, 17.67], [-3.09, 5.36, 20.15], [-4.61, 2.67, 15.11], [-4.62, 4.44, 12.59], [-3.1, 3.62, 17.62], [-4.62, 2.66, 11.96], [-4.61, 2.68, 17.0], [-4.62, 4.45, 14.49], [-3.12, 3.62, 19.51], [1.56, 2.66, 10.05], [0.0, 0.0, 5.05], [-0.01, 1.76, 2.51], [1.54, 0.89, 7.56], [0.01, -0.04, 1.95], [0.0, 0.0, 6.93], [-0.01, 1.78, 4.41], [1.58, 0.88, 9.45], [1.5, 2.67, 20.18], [-0.01, 0.03, 14.75], [0.01, 1.82, 12.51], [1.59, 0.91, 17.77], [0.01, 0.0, 11.95], [-0.47, 0.3, 16.42], [0.01, 1.86, 14.37], [1.46, 0.88, 19.63], [-0.01, 5.33, 20.14], [-1.54, 2.7, 15.08], [-1.54, 4.45, 12.58], [-0.01, 3.59, 17.62], [-1.55, 2.68, 11.93], [-1.56, 2.8, 16.95], [-1.54, 4.47, 14.47], [-0.01, 3.56, 19.51], [-1.54, 7.99, 20.13], [-3.08, 5.35, 15.11], [-3.09, 7.1, 12.61], [-1.54, 6.23, 17.63], [-3.09, 5.33, 11.96], [-3.09, 5.37, 16.99], [-3.09, 7.12, 14.5], [-1.54, 6.22, 19.52], [4.59, 2.66, 20.15], [3.06, 0.01, 15.11], [3.09, 1.78, 12.58], [4.6, 0.89, 17.64], [3.1, 0.0, 11.95], [3.04, 0.0, 17.01], [3.08, 1.78, 14.48], [4.58, 0.88, 19.53], [3.07, 5.32, 20.15], [1.54, 2.66, 15.09], [1.55, 4.44, 12.59], [3.06, 3.55, 17.63], [1.56, 2.67, 11.93], [1.51, 2.64, 17.0], [1.55, 4.45, 14.49], [3.05, 3.54, 19.53], [1.55, 7.99, 20.14], [0.0, 5.34, 15.11], [0.01, 7.1, 12.61], [1.54, 6.23, 17.63], [0.01, 5.32, 11.96], [0.01, 5.35, 16.99], [0.01, 7.11, 14.5], [1.54, 6.21, 19.52], [0.02, 10.66, 20.13], [-1.54, 7.99, 15.13], [-1.53, 9.75, 12.64], [0.01, 8.89, 17.63], [-1.54, 7.97, 12.0], [-1.54, 8.0, 17.01], [-1.54, 9.77, 14.53], [0.01, 8.88, 19.52], [7.68, 2.66, 20.13], [6.15, 0.0, 15.12], [6.16, 1.77, 12.59], [7.69, 0.89, 17.63], [6.18, -0.01, 12.01], [6.14, 0.01, 17.01], [6.15, 1.78, 14.49], [7.69, 0.88, 19.52], [6.14, 5.31, 20.15], [4.62, 2.66, 15.11], [4.62, 4.44, 12.59], [6.14, 3.55, 17.63], [4.63, 2.66, 11.96], [4.6, 2.66, 17.0], [4.62, 4.44, 14.49], [6.13, 3.54, 19.52], [4.63, 7.99, 20.16], [3.08, 5.33, 15.12], [3.1, 7.1, 12.62], [4.62, 6.22, 17.64], [3.09, 5.33, 11.97], [3.07, 5.33, 17.0], [3.09, 7.11, 14.51], [4.61, 6.21, 19.53], [3.15, 10.66, 20.14], [1.55, 8.0, 15.13], [1.54, 9.76, 12.62], [3.09, 8.89, 17.64], [1.56, 7.97, 12.01], [1.55, 8.0, 17.01], [1.55, 9.77, 14.52], [3.1, 8.88, 19.53], [9.24, 5.31, 20.15], [7.69, 2.66, 15.11], [7.69, 4.42, 12.56], [9.23, 3.55, 17.63], [7.69, 2.63, 11.91], [7.69, 2.66, 17.0], [7.69, 4.43, 14.47], [9.23, 3.53, 19.52], [7.69, 7.92, 20.2], [6.16, 5.33, 15.11], [6.16, 7.1, 12.6], [7.69, 6.21, 17.64], [6.16, 5.33, 11.96], [6.15, 5.33, 17.0], [6.16, 7.11, 14.5], [7.69, 6.17, 19.53], [4.64, 13.32, 20.14], [4.63, 8.0, 15.13], [4.62, 9.77, 12.61], [6.17, 8.89, 17.67], [4.62, 8.0, 11.98], [4.63, 8.0, 17.01], [4.63, 9.78, 14.51], [6.19, 8.85, 19.55], [12.33, 5.31, 20.15], [10.77, 2.66, 15.11], [10.76, 4.44, 12.6], [12.31, 3.55, 17.63], [10.76, 2.66, 11.99], [10.77, 2.67, 17.0], [10.77, 4.45, 14.49], [12.33, 3.54, 19.52], [10.8, 7.93, 20.21], [9.23, 5.32, 15.11], [9.23, 7.1, 12.58], [10.77, 6.2, 17.64], [9.23, 5.32, 11.96], [9.23, 5.33, 17.0], [9.23, 7.11, 14.48], [10.79, 6.18, 19.53], [9.06, 10.52, 20.21], [7.71, 8.0, 15.11], [7.67, 9.76, 12.53], [9.25, 8.76, 17.79], [7.7, 7.98, 11.94], [7.71, 8.01, 17.02], [7.65, 9.74, 14.4], [9.26, 8.72, 19.64], [13.84, 8.01, 20.16], [12.31, 5.33, 15.11], [12.31, 7.1, 12.59], [13.84, 6.24, 17.63], [12.3, 5.33, 11.96], [12.31, 5.34, 17.0], [12.3, 7.11, 14.49], [13.84, 6.24, 19.53], [12.27, 10.65, 20.2], [10.76, 8.0, 15.11], [10.8, 9.76, 12.54], [12.3, 8.88, 17.65], [10.77, 7.99, 11.95], [10.77, 8.0, 17.01], [10.79, 9.77, 14.43], [12.29, 8.88, 19.55], [15.37, 10.66, 20.14], [13.84, 8.0, 15.12], [13.86, 9.77, 12.6], [15.38, 8.89, 17.63], [13.85, 7.99, 11.97], [13.83, 8.01, 17.01], [13.84, 9.78, 14.5], [15.38, 8.89, 19.53]]}}, "run_times": ["r²SCAN relaxation of the crystal's own cell in VASP (8 atoms): 116 s on 16 vCPUs (AMD EPYC).", "r²SCAN relaxation in VASP (192 atoms): 622 s on 32 vCPUs (AMD EPYC).", "a leg of a r²SCAN trajectory in VASP, 19 runs (192 atoms): 528 to 3,748 s each on 32 vCPUs (AMD EPYC, Intel Xeon).", "r²SCAN relaxation after a trajectory, in VASP (192 atoms): 898 s on 32 vCPUs (AMD EPYC).", "single points in VASP (r²SCAN, PBEsol, RPBE), 3 runs (192 atoms): 202 to 808 s each on 32 vCPUs (Intel Xeon).", "single point in VASP (r²SCAN), 4 runs (192 atoms): 224 to 929 s each on 32 vCPUs (AMD EPYC, Intel Xeon).", "single points in VASP (r²SCAN, HSE06), 3 runs (192 atoms): 1,007 to 1,521 s each on 32 vCPUs (AMD EPYC).", "r²SCAN single point in VASP, with Bader's charges by critic2 (192 atoms): 201 s on 32 vCPUs (AMD EPYC)."]}